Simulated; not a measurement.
{"subject": "Diffusion of Ti along the Σ5 (001) twist boundary of W (bcc)", "series": ["Solutes and the host's own atoms diffusing along the Σ5 (001) twist boundary of W (bcc), in which the moving element changes", "Diffusion of Ti along grain boundaries of W (bcc), in which the boundary changes", "Diffusion of Ti along the Σ5 (001) twist boundary of metals, in which the host changes"], "method": "Plane-wave PAW r²SCAN, at a cutoff of 360 eV, with no spin–orbit coupling, zero-point energy, tunnelling or entropy. The periodic cell has 164 sites and one defect, 10.0 Å from its images. Its size is fixed, as are the atoms at its second boundary, 13.9 Å away on one side and 12.6 Å on the other side. The perfect crystal's cell has 128 sites, and meshes that are about as dense. A learned potential proposed the defect's forms and the hops between them, some of several atoms at once, within about 4.5 Å of the boundary. An optimiser of ours then relaxed on r²SCAN's forces the forms that might be lowest, and the forms and saddles of the lowest routes, aiming at 0.03 eV/Å, on 4 k-points and with a Gaussian smearing of 0.25 eV. Those runs had no spin. It passed by those of the host's hops that the potential, corrected by the case's DFT results, put about 0.3 eV or more under their route's top. For some lesser hop it found only a path that stays under the route's top, and no saddle. Hops in which atoms pass from site to site in a ring round the cell were left out. Each relaxed hop was traced from end to end, in steps that move no atom by more than about 1 Å, so a short one may have no points but its ends and its top. No frequencies were calculated. Each energy is a single point on 23 k-points, with a search for lower electronic states, extrapolated from a smearing of 0.15 eV. There the program solves a few k-points and interpolates to the rest, and the search's trials take a coarser mesh. The other methods are such single points on r²SCAN's deciding structures, on 23 k-points, scaled to their own volume of W: PBEsol (330 eV, lengths × 0.9952) and RPBE (330 eV, lengths × 1.0091). Lengths, charges and moments are r²SCAN's. A route is a chain of hops that carries Ti on without end, at least partly along the named direction, and its migration barrier is its highest point over that defect's lowest form. A guest and its vacancy or extra atom travel together, within about half the cell's width, so routes on which they part are left out. Each activation energy counts from the lowest state in its own cell, so where the boundary binds the mover it can have a higher one than the crystal and still carry more. An activation energy adds the cost of forming that defect from the lowest state of Ti in the same cell, with the host's atoms taken from or given to the perfect crystal.", "known_errors": "In random cases without a gap, a second search, twice as hard and on another potential, changed the easiest direction's value by 0.03 eV on average (2% of the mean value), and by over 0.1 eV in 4 of 32, and the other direction's by 0.02 eV on average (1% of the mean value), and by over 0.1 eV in 3 of 32. In tests, mostly of metals' grain boundaries, a new search in a cell of about twice the area changed the easiest direction's value by 0.15 eV on average (8% of the mean value), and by over 0.1 eV in 7 of 12, and the other direction's by 0.13 eV on average (6% of the mean value), and by over 0.1 eV in 3 of 11. One ordered boundary or interface at 0 K isn't a real one, which is more disordered and has many routes.", "lab_check": "This sort missed its lab check, of activation energies in metals. Differences between guests in one metal were off by 0.41 eV, or 148% of their measured size. Differences between metals' self-diffusion were off by 0.50 eV, or 54% of their measured size. Most guests' measurements are of the triple product, which includes segregation, and were compared with the route's top over the guest in the perfect crystal. The median of three of our higher-energy boundaries stood for a polycrystal. Each was taken in its easiest direction, though a real polycrystal needs the harder ones too.", "clean_boundary": {"method": "r²SCAN", "crystal": "bcc", "sigma": 5, "disorientation_deg": 36.87, "energy_J_m2": 3.017, "excess_volume_A": 0.27, "work_of_separation_J_m2": 5.6, "roomiest_hole_radius_A": 2.18, "roomiest_hole_radius_in_the_bulk_A": 1.77, "repeat_in_coincidence_cells": 1, "found_by": "A search of 3,122 trials on interatomic potentials, ranked by the learned PET-MAD, varied the grains' slide, the boundary's number of atoms and its repeat, at the crystal's composition. r²SCAN relaxed the lowest candidates, and this is the lowest of those that ended soundly, or the simplest that ties with it. Another form lies within 3% of its energy."}, "in_the_perfect_crystal": [{"defect": "Ti on a site", "searched": {"PET-MAD": {"starts": 5, "forms": 1}, "r²SCAN": {"forms": 1}}, "forms": [{"form": "A", "Ti": {"neighbours_A": {"W": [2.75, 2.75, 2.75, 2.75, 2.75, 2.75, 2.75, 2.75, 3.16, 3.16, 3.16, 3.16, 3.16, 3.16]}, "next_atom_beyond_those_A": 4.48, "Voronoi_volume_A3": 16.0, "from_the_nearest_W_site_A": 0.0, "Bader_charge_e": 1.28}, "over_the_lowest_form_eV": {"r²SCAN": 0.0}}], "lowest_form_over_the_lowest_state_of_Ti_here_eV": {"r²SCAN": 0.0, "PBEsol": 0.0, "RPBE": 0.0}}, {"defect": "Ti in place of W, with one W vacancy", "searched": {"PET-MAD": {"starts": 25, "forms": 5, "paths": 15}, "r²SCAN": {"forms": 4, "paths": 2, "further_tops_looked_at": 1}}, "forms": [{"form": "A", "Ti": {"neighbours_A": {"W": [2.75, 2.75, 2.75, 2.75, 2.75, 2.75, 2.76, 2.77, 3.16, 3.16, 3.16, 3.16, 3.16, 3.17]}, "next_atom_beyond_those_A": 4.48, "Voronoi_volume_A3": 16.0, "from_the_nearest_W_site_A": 0.0, "Bader_charge_e": 1.28}, "emptiest_W_site_before_it_was_emptied": {"neighbours_A": {"W": [2.74, 2.74, 2.74, 2.74, 2.74, 2.74, 2.74, 2.74, 3.17, 3.17, 3.17, 3.17, 3.17, 3.17]}, "next_atom_beyond_those_A": 4.48, "Voronoi_volume_A3": 15.9}, "nearest_atom_to_that_site_now_A": 2.71, "Ti_to_that_A": 5.25, "over_the_lowest_form_eV": {"r²SCAN": 0.0}}, {"form": "B", "Ti": {"neighbours_A": {"W": [2.75, 2.75, 2.75, 2.75, 2.76, 2.76, 2.76, 2.76, 3.15, 3.15, 3.15, 3.15, 3.16, 3.17]}, "next_atom_beyond_those_A": 4.47, "Voronoi_volume_A3": 16.0, "from_the_nearest_W_site_A": 0.01, "Bader_charge_e": 1.28}, "emptiest_W_site_before_it_was_emptied": {"neighbours_A": {"W": [2.74, 2.74, 2.74, 2.74, 2.74, 2.74, 2.74, 2.74, 3.17, 3.17, 3.17, 3.17, 3.17, 3.17]}, "next_atom_beyond_those_A": 4.48, "Voronoi_volume_A3": 15.9}, "nearest_atom_to_that_site_now_A": 2.71, "Ti_to_that_A": 4.47, "over_the_lowest_form_eV": {"r²SCAN": 0.03}}, {"form": "C", "Ti": {"neighbours_A": {"W": [2.75, 2.75, 2.75, 2.75, 2.75, 2.75, 2.75, 2.79, 3.16, 3.16, 3.16, 3.16, 3.16, 3.16]}, "next_atom_beyond_those_A": 4.48, "Voronoi_volume_A3": 16.0, "from_the_nearest_W_site_A": 0.0, "Bader_charge_e": 1.27}, "emptiest_W_site_before_it_was_emptied": {"neighbours_A": {"W": [2.74, 2.74, 2.74, 2.74, 2.74, 2.74, 2.74, 2.74, 3.17, 3.17, 3.17, 3.17, 3.17, 3.17]}, "next_atom_beyond_those_A": 4.48, "Voronoi_volume_A3": 15.9}, "nearest_atom_to_that_site_now_A": 2.7, "Ti_to_that_A": 5.49, "over_the_lowest_form_eV": {"r²SCAN": 0.1}}, {"form": "D", "Ti": {"neighbours_A": {"W": [2.73, 2.73, 2.73, 2.77, 2.77, 2.78, 2.84, 3.09, 3.09, 3.09, 3.21, 3.21, 3.21]}, "next_atom_beyond_those_A": 4.37, "Voronoi_volume_A3": 17.8, "from_the_nearest_W_site_A": 0.1, "Bader_charge_e": 1.3}, "emptiest_W_site_before_it_was_emptied": {"neighbours_A": {"W": [2.74, 2.74, 2.74, 2.74, 2.74, 2.74, 2.74, 2.74, 3.17, 3.17, 3.17, 3.17, 3.17, 3.17]}, "next_atom_beyond_those_A": 4.48, "Voronoi_volume_A3": 15.9}, "nearest_atom_to_that_site_now_A": 2.64, "Ti_to_that_A": 2.64, "over_the_lowest_form_eV": {"r²SCAN": 0.11}}], "lowest_form_over_the_lowest_state_of_Ti_here_eV": {"r²SCAN": 3.6, "PBEsol": 3.44, "RPBE": 3.23}, "main_hops": [{"hop": 1, "between_forms": ["D", "D"], "atoms_that_move_A": [["Ti", 2.54]], "Ti_at_the_top": {"neighbours_A": {"W": [2.69, 2.69, 2.69, 2.69, 2.69, 2.69]}, "next_atom_beyond_those_A": 3.4, "Voronoi_volume_A3": 19.8, "Bader_charge_e": 1.25}, "top_over_its_two_ends_eV": {"r²SCAN": [1.26, 1.26]}, "top_over_the_lowest_form_eV": {"r²SCAN": 1.38}}, {"hop": 2, "between_forms": ["D", "B"], "atoms_that_move_A": [["W", 2.67]], "W_at_the_top": {"neighbours_A": {"W": [2.67, 2.67, 2.67, 2.69, 2.7, 2.7]}, "next_atom_beyond_those_A": 3.26, "Voronoi_volume_A3": 19.5, "Bader_charge_e": 0.07}, "top_over_its_two_ends_eV": {"r²SCAN": [1.85, 1.94]}, "top_over_the_lowest_form_eV": {"r²SCAN": 1.97}}], "lowest_route_in_any_direction": {"hops_in_a_repeat": 7, "repeat_A": 2.74, "highest_hop": 2, "migration_barrier_eV": {"r²SCAN": 1.97, "PBEsol": 1.85, "RPBE": 1.75}}}, {"defect": "Ti as an interstitial, or on a site beside an interstitial W atom", "not_calculated": "The learned potential put this defect's forms, and any routes that it found, over 1 eV above another's."}], "at_the_boundary": [{"defect": "Ti on a site", "searched": {"PET-MAD": {"starts": 42, "forms": 26}, "r²SCAN": {"forms": 5}}, "forms": [{"form": "A", "Ti": {"height_A": 0.56, "neighbours_A": {"W": [2.71, 2.72, 2.79, 2.83, 2.92, 2.94, 2.99, 3.02, 3.04, 3.06, 3.13, 3.31, 3.38]}, "next_atom_beyond_those_A": 3.48, "Voronoi_volume_A3": 17.9, "from_the_nearest_W_site_A": 0.04, "Bader_charge_e": 1.31}, "over_the_lowest_form_eV": {"r²SCAN": 0.0}}, {"form": "B", "Ti": {"height_A": 1.05, "neighbours_A": {"W": [2.68, 2.7, 2.72, 2.76, 2.9, 2.9, 2.96, 3.01, 3.07, 3.13, 3.3]}, "next_atom_beyond_those_A": 3.37, "Voronoi_volume_A3": 17.7, "from_the_nearest_W_site_A": 0.03, "Bader_charge_e": 1.28}, "over_the_lowest_form_eV": {"r²SCAN": 0.05}}], "lowest_form_over_the_lowest_state_of_Ti_here_eV": {"r²SCAN": 0.0, "PBEsol": 0.0, "RPBE": 0.0}}, {"defect": "Ti in place of W, with one W vacancy", "searched": {"PET-MAD": {"starts": 306, "forms": 341, "paths": 786}, "r²SCAN": {"forms": 34, "paths": 23, "further_tops_looked_at": 17}}, "forms": [{"form": "A", "Ti": {"height_A": 1.02, "neighbours_A": {"W": [2.69, 2.7, 2.88, 2.89, 2.91, 2.92, 3.01, 3.02, 3.07, 3.28, 3.33, 3.36]}, "next_atom_beyond_those_A": 3.42, "Voronoi_volume_A3": 18.8, "from_the_nearest_W_site_A": 0.09, "Bader_charge_e": 1.22}, "emptiest_W_site_before_it_was_emptied": {"height_A": 0.04, "neighbours_A": {"W": [2.63, 2.67, 2.7, 2.71, 2.71, 2.76, 2.81, 2.92, 2.96, 3.04, 3.4, 3.4]}, "next_atom_beyond_those_A": 4.09, "Voronoi_volume_A3": 16.5}, "nearest_atom_to_that_site_now_A": 1.57, "Ti_to_that_A": 2.68, "host_atoms_well_off_their_sites": 1, "over_the_lowest_form_eV": {"r²SCAN": 0.0}}, {"form": "B", "Ti": {"height_A": 0.51, "neighbours_A": {"W": [2.67, 2.67, 2.84, 2.84, 2.87, 2.87, 3.13, 3.13, 3.33, 3.34, 3.36]}, "next_atom_beyond_those_A": 3.78, "Voronoi_volume_A3": 20.1, "from_the_nearest_W_site_A": 1.46, "Bader_charge_e": 1.26}, "emptiest_W_site_before_it_was_emptied": {"height_A": 0.04, "neighbours_A": {"W": [2.63, 2.67, 2.7, 2.71, 2.71, 2.76, 2.81, 2.92, 2.96, 3.04, 3.4, 3.4]}, "next_atom_beyond_those_A": 4.09, "Voronoi_volume_A3": 16.5}, "nearest_atom_to_that_site_now_A": 1.47, "Ti_to_that_A": 1.47, "over_the_lowest_form_eV": {"r²SCAN": 0.08}}, {"form": "C", "Ti": {"height_A": 1.18, "neighbours_A": {"W": [2.63, 2.67, 2.69, 2.72, 2.96, 3.02, 3.09, 3.11, 3.21, 3.22]}, "next_atom_beyond_those_A": 3.33, "Voronoi_volume_A3": 18.7, "from_the_nearest_W_site_A": 0.16, "Bader_charge_e": 1.2}, "emptiest_W_site_before_it_was_emptied": {"height_A": 1.54, "neighbours_A": {"W": [2.59, 2.63, 2.68, 2.71, 2.78, 2.82, 2.95, 2.99, 3.03, 3.08, 3.11, 3.11]}, "next_atom_beyond_those_A": 3.52, "Voronoi_volume_A3": 16.5}, "nearest_atom_to_that_site_now_A": 2.35, "Ti_to_that_A": 2.79, "over_the_lowest_form_eV": {"r²SCAN": 0.61}}, {"form": "D", "Ti": {"height_A": 1.53, "neighbours_A": {"W": [2.57, 2.61, 2.67, 2.74, 2.77, 2.95, 2.96, 3.01, 3.02, 3.11, 3.13]}, "next_atom_beyond_those_A": 3.43, "Voronoi_volume_A3": 17.3, "from_the_nearest_W_site_A": 0.05, "Bader_charge_e": 1.22}, "emptiest_W_site_before_it_was_emptied": {"height_A": 3.1, "neighbours_A": {"W": [2.67, 2.67, 2.67, 2.67, 2.71, 2.71, 2.82, 2.82, 3.1, 3.15, 3.15, 3.18, 3.18]}, "next_atom_beyond_those_A": 4.25, "Voronoi_volume_A3": 15.6}, "nearest_atom_to_that_site_now_A": 2.48, "Ti_to_that_A": 2.86, "over_the_lowest_form_eV": {"r²SCAN": 1.14}}, {"form": "E", "Ti": {"height_A": 1.45, "neighbours_A": {"W": [2.53, 2.64, 2.71, 2.76, 2.84, 2.99, 3.0, 3.11, 3.14, 3.16, 3.17, 3.33]}, "next_atom_beyond_those_A": 4.06, "Voronoi_volume_A3": 18.3, "from_the_nearest_W_site_A": 0.12, "Bader_charge_e": 1.18}, "emptiest_W_site_before_it_was_emptied": {"height_A": 1.08, "neighbours_A": {"W": [2.67, 2.7, 2.71, 2.78, 2.86, 2.91, 2.97, 3.02, 3.09, 3.11, 3.31, 3.34]}, "next_atom_beyond_those_A": 3.44, "Voronoi_volume_A3": 17.6}, "nearest_atom_to_that_site_now_A": 2.5, "Ti_to_that_A": 2.74, "over_the_lowest_form_eV": {"r²SCAN": 1.15}}], "lowest_form_over_the_lowest_state_of_Ti_here_eV": {"r²SCAN": 1.76, "PBEsol": 1.85, "RPBE": 1.74}, "main_hops": [{"hop": 1, "between_forms": ["E", "C"], "atoms_that_move_A": [["Ti", 2.74]], "Ti_at_the_top": {"height_A": 1.15, "neighbours_A": {"W": [2.47, 2.53, 2.63, 2.82]}, "next_atom_beyond_those_A": 3.15, "Voronoi_volume_A3": 21.6, "Bader_charge_e": 1.08}, "top_over_its_two_ends_eV": {"r²SCAN": [1.11, 1.65]}, "top_over_the_lowest_form_eV": {"r²SCAN": 2.26}}, {"hop": 2, "between_forms": ["one that isn't listed", "one that isn't listed"], "atoms_that_move_A": [["W", 2.34]], "W_at_the_top": {"height_A": 2.16, "neighbours_A": {"W": [2.66, 2.71, 2.78, 2.92, 2.92, 3.24], "Ti": [3.05]}, "next_atom_beyond_those_A": 3.36, "Voronoi_volume_A3": 21.2, "Bader_charge_e": 0.09}, "top_over_the_lowest_form_eV": {"r²SCAN": 2.38}}, {"hop": 3, "between_forms": ["E", "D"], "atoms_that_move_A": [["W", 2.34]], "W_at_the_top": {"height_A": 2.15, "neighbours_A": {"W": [2.66, 2.71, 2.78, 2.91, 2.93, 3.24], "Ti": [3.05]}, "next_atom_beyond_those_A": 3.36, "Voronoi_volume_A3": 21.2, "Bader_charge_e": 0.09}, "top_over_its_two_ends_eV": {"r²SCAN": [1.25, 1.25]}, "top_over_the_lowest_form_eV": {"r²SCAN": 2.39}}], "lowest_route_along_[310]": {"hops_in_a_repeat": 22, "repeat_A": {"[310]": 5.01, "[-130]": 5.01}, "highest_hop": 3, "migration_barrier_eV": {"r²SCAN": 2.39, "PBEsol": 2.18, "RPBE": 2.05}}, "lowest_route_along_[-130]": {"hops_in_a_repeat": 22, "repeat_A": {"[310]": 5.01, "[-130]": 5.01}, "highest_hop": 3, "migration_barrier_eV": {"r²SCAN": 2.39, "PBEsol": 2.18, "RPBE": 2.05}}}, {"defect": "Ti as an interstitial, or on a site beside an interstitial W atom", "searched": {"PET-MAD": {"starts": 348, "forms": 111, "paths": 885}, "r²SCAN": {"forms": 31, "paths": 11, "further_tops_looked_at": 51}}, "forms": [{"form": "A", "Ti": {"height_A": 1.01, "neighbours_A": {"W": [2.67, 2.7, 2.75, 2.79, 2.85, 2.92, 2.99, 3.05, 3.18, 3.28, 3.32]}, "next_atom_beyond_those_A": 3.4, "Voronoi_volume_A3": 18.2, "from_the_nearest_W_site_A": 0.13, "Bader_charge_e": 1.3}, "W_atom_farthest_off_a_site": {"height_A": 0.45, "neighbours_A": {"W": [2.43, 2.44, 2.53, 2.64, 2.67, 2.8, 2.86, 2.96, 3.0]}, "next_atom_beyond_those_A": 3.21, "Voronoi_volume_A3": 15.2, "from_the_nearest_W_site_A": 1.82}, "Ti_to_that_A": 3.45, "host_atoms_well_off_their_sites": 1, "over_the_lowest_form_eV": {"r²SCAN": 0.0}}, {"form": "B", "Ti": {"height_A": 1.01, "neighbours_A": {"W": [2.67, 2.71, 2.75, 2.8, 2.85, 2.92, 2.99, 3.05, 3.18, 3.29, 3.31]}, "next_atom_beyond_those_A": 3.4, "Voronoi_volume_A3": 18.2, "from_the_nearest_W_site_A": 0.13, "Bader_charge_e": 1.3}, "W_atom_farthest_off_a_site": {"height_A": 0.45, "neighbours_A": {"W": [2.43, 2.44, 2.53, 2.64, 2.67, 2.81, 2.86, 2.96, 3.0]}, "next_atom_beyond_those_A": 3.21, "Voronoi_volume_A3": 15.2, "from_the_nearest_W_site_A": 1.82}, "Ti_to_that_A": 3.46, "host_atoms_well_off_their_sites": 1, "over_the_lowest_form_eV": {"r²SCAN": 0.01}}, {"form": "C", "Ti": {"height_A": 0.47, "neighbours_A": {"W": [2.37, 2.43, 2.59, 2.68, 2.73, 2.75, 2.76, 2.88, 2.96, 2.96]}, "next_atom_beyond_those_A": 3.4, "Voronoi_volume_A3": 14.8, "from_the_nearest_W_site_A": 0.61, "Bader_charge_e": 0.99}, "W_atom_farthest_off_a_site": {"height_A": 1.15, "neighbours_A": {"Ti": [2.37], "W": [2.44, 2.59, 2.59, 2.62, 2.62]}, "next_atom_beyond_those_A": 2.91, "Voronoi_volume_A3": 14.5, "from_the_nearest_W_site_A": 1.76}, "Ti_to_that_A": 2.37, "host_atoms_well_off_their_sites": 1, "over_the_lowest_form_eV": {"r²SCAN": 0.71}}, {"form": "D", "Ti": {"height_A": 1.81, "neighbours_A": {"W": [2.3, 2.33, 2.52, 2.57, 2.82, 2.88]}, "next_atom_beyond_those_A": 2.93, "Voronoi_volume_A3": 14.9, "from_the_nearest_W_site_A": 1.51, "Bader_charge_e": 0.93}, "host_atoms_well_off_their_sites": 2, "over_the_lowest_form_eV": {"r²SCAN": 1.87}}], "lowest_form_over_the_lowest_state_of_Ti_here_eV": {"r²SCAN": 1.94, "PBEsol": 1.93, "RPBE": 1.81}, "main_hops": [{"hop": 1, "between_forms": ["D", "C"], "atoms_that_move_A": [["Ti", 2.31]], "Ti_at_the_top": {"height_A": 1.34, "neighbours_A": {"W": [2.31, 2.41, 2.51, 2.68, 2.72, 2.74]}, "next_atom_beyond_those_A": 3.02, "Voronoi_volume_A3": 15.9, "Bader_charge_e": 0.92}, "top_over_its_two_ends_eV": {"r²SCAN": [0.3, 1.45]}, "top_over_the_lowest_form_eV": {"r²SCAN": 2.17}}], "lowest_route_along_[310]": {"hops_in_a_repeat": 7, "repeat_A": {"[310]": 5.01, "[-130]": 5.01}, "highest_hop": 1, "migration_barrier_eV": {"r²SCAN": 2.17, "PBEsol": 2.09, "RPBE": 2.11}}, "lowest_route_along_[-130]": {"hops_in_a_repeat": 7, "repeat_A": {"[310]": 5.01, "[-130]": 5.01}, "highest_hop": 1, "migration_barrier_eV": {"r²SCAN": 2.17, "PBEsol": 2.09, "RPBE": 2.11}}}], "result": {"in the perfect crystal": {"carried_in_r²SCAN_by": "Ti in place of W, with one W vacancy", "activation_energy_eV": {"r²SCAN": 5.57, "PBEsol": 5.29, "RPBE": 4.98}}, "along [310]": {"carried_in_r²SCAN_by": "Ti as an interstitial, or on a site beside an interstitial W atom", "activation_energy_eV": {"r²SCAN": 4.11, "PBEsol": 4.02, "RPBE": 3.79}}, "along [-130]": {"carried_in_r²SCAN_by": "Ti as an interstitial, or on a site beside an interstitial W atom", "activation_energy_eV": {"r²SCAN": 4.11, "PBEsol": 4.02, "RPBE": 3.79}}, "segregation_energy_eV_negative_if_bound": {"r²SCAN": -0.04, "PBEsol": 0.07, "RPBE": 0.0}, "easiest_top_over_the_lowest_state_in_the_perfect_crystal_eV": {"r²SCAN": 4.07, "PBEsol": 4.09, "RPBE": 3.78}, "easiest_direction_less_the_perfect_crystal_eV": {"r²SCAN": -1.47, "PBEsol": -1.26, "RPBE": -1.19}, "agreement": "The methods agree on the sign. In r²SCAN, PBEsol and RPBE the activation energy is lower along the boundary. They span 0.28 eV, or 19% of the largest.", "with_the_segregation_energy_counted": {"about": "That difference plus the segregation energy is the change in the activation energy of the flux of Ti, while it's dilute and in equilibrium with the perfect crystal. A strongly bound one soon fills its sites, and then gains less.", "easiest_direction_less_the_perfect_crystal_eV": {"r²SCAN": -1.5, "PBEsol": -1.2, "RPBE": -1.19}, "agreement": "The methods agree on the sign. In r²SCAN, PBEsol and RPBE that flux has a lower activation energy along the boundary. They span 0.31 eV, or 21% of the largest."}, "log10_rates": {"about": "The common logarithm of (kT/h) exp(−E/kT), per second, with that activation energy as E. The prefactor is assumed, and entropies and correlation are left out, so it may be off by a few powers of ten.", "at_100_C": {"easiest direction": {"r²SCAN": -42.6, "PBEsol": -41.4, "RPBE": -38.3, "spread": 4.3}, "perfect crystal": {"r²SCAN": -62.3, "PBEsol": -58.6, "RPBE": -54.4, "spread": 7.9}}, "at_400_C": {"easiest direction": {"r²SCAN": -17.6, "PBEsol": -17.0, "RPBE": -15.2, "spread": 2.4}, "perfect crystal": {"r²SCAN": -28.6, "PBEsol": -26.5, "RPBE": -24.1, "spread": 4.5}}}}, "structures": {"of": "Ti as an interstitial, or on a site beside an interstitial W atom, at the boundary, relaxed in r²SCAN", "cell_A": [[10.0212, 0.0, 0.0], [0.0, 10.0212, 0.0], [-1.0159, -0.998, 26.5271]], "boundary_at_z_A": 13.26, "symbols": "W W W W W W W W W W W W W W W W W W W W W W W W W W W W W W W W W W W W W W W W W W W W W W W W W W W W W W W W W W W W W W W W W W W W W W W W W W W W W W W W W W W W W W W W W W W W W W W W W W W W W W W W W W W W W W W W W W W W W W W W W W W W W W W W W W W W W W W W W W W W W W W W W W W W W W W W W W W W W W W W W W W W Ti", "lowest_form_A": [[3.92, 2.61, 0.4], [5.11, -0.62, 0.41], [2.42, -0.07, 0.87], [6.6, 2.07, 0.87], [4.51, -4.01, 0.87], [4.86, 0.54, 24.97], [2.14, -0.53, 24.98], [2.71, -3.55, 25.26], [4.3, 3.55, 25.27], [6.58, -1.28, 25.9], [5.44, -3.73, 25.91], [8.94, 7.62, 0.4], [10.12, 4.39, 0.41], [7.43, 4.94, 0.87], [11.61, 7.08, 0.87], [9.52, 1.0, 0.87], [9.87, 5.56, 24.97], [7.15, 4.48, 24.98], [7.72, 1.46, 25.26], [9.31, 8.56, 25.27], [11.58, 3.73, 25.9], [10.45, 1.28, 25.91], [7.52, -0.06, 2.26], [6.54, -2.96, 2.28], [3.55, -2.0, 2.35], [5.49, 4.0, 2.35], [4.52, 1.0, 2.42], [5.54, -1.01, 3.86], [3.52, 3.0, 3.87], [4.53, -4.01, 3.91], [6.55, 1.99, 3.92], [2.5, -0.01, 3.92], [7.55, -0.02, 5.46], [3.54, -2.02, 5.47], [6.54, -3.01, 5.48], [5.53, 4.0, 5.48], [4.54, 0.99, 5.49], [5.56, -1.02, 7.0], [4.55, -4.03, 7.05], [6.56, 1.99, 7.05], [3.54, 2.99, 7.03], [2.53, -0.01, 7.05], [7.6, -0.01, 8.6], [3.54, -2.01, 8.58], [0.54, -1.03, 8.63], [6.56, -3.03, 8.67], [4.58, 0.97, 8.59], [5.67, -0.96, 10.06], [4.53, -4.01, 10.22], [6.54, 1.97, 10.2], [3.58, 2.79, 10.17], [2.47, 0.2, 10.18], [0.57, -1.1, 11.74], [2.64, -3.3, 12.81], [7.65, 0.01, 11.73], [5.0, 0.6, 12.31], [3.66, -1.59, 11.41], [3.55, 2.66, 13.35], [2.37, 0.3, 13.26], [4.79, -4.67, 13.99], [6.32, 2.51, 13.85], [6.83, -0.46, 14.2], [4.05, -1.51, 14.22], [4.86, 0.63, 15.55], [6.03, -2.61, 15.54], [1.92, -0.46, 15.77], [3.99, 3.58, 15.75], [2.94, -3.48, 15.76], [6.92, -0.48, 17.24], [4.97, -4.48, 17.24], [5.98, 2.52, 17.23], [2.97, 1.53, 17.25], [3.98, -1.48, 17.25], [4.96, 0.52, 18.8], [5.97, -2.49, 18.8], [3.97, 3.53, 18.82], [2.96, -3.49, 18.83], [1.96, -0.48, 18.84], [0.97, -2.49, 20.39], [6.97, -0.48, 20.38], [4.98, -4.5, 20.38], [2.97, 1.52, 20.4], [3.98, -1.49, 20.4], [5.98, -2.49, 21.95], [4.95, 0.51, 21.96], [2.98, -3.48, 21.96], [3.98, 3.51, 21.96], [2.01, -0.48, 21.96], [0.98, -2.5, 23.46], [4.96, -4.55, 23.47], [7.02, -0.44, 23.46], [2.88, 1.63, 23.63], [4.1, -1.61, 23.62], [12.53, 4.95, 2.27], [11.55, 2.05, 2.27], [8.56, 3.01, 2.35], [10.5, 9.0, 2.35], [9.53, 6.01, 2.42], [10.54, 4.0, 3.86], [8.53, 8.0, 3.87], [9.54, 1.0, 3.91], [11.56, 7.0, 3.92], [7.52, 5.01, 3.93], [12.56, 4.99, 5.46], [8.54, 3.0, 5.48], [11.54, 2.0, 5.45], [10.55, 9.01, 5.48], [9.54, 6.0, 5.51], [10.55, 4.0, 7.02], [9.55, 0.98, 7.04], [11.56, 7.0, 7.05], [8.56, 7.99, 7.06], [7.54, 5.0, 7.08], [12.58, 4.98, 8.61], [8.52, 3.0, 8.62], [5.55, 4.0, 8.63], [11.52, 2.01, 8.58], [9.55, 5.98, 8.68], [10.52, 3.96, 10.12], [9.58, 0.97, 10.22], [11.58, 6.95, 10.17], [8.59, 7.94, 10.28], [7.55, 5.03, 10.29], [5.53, 3.94, 11.71], [8.48, 2.9, 11.71], [12.69, 4.61, 11.59], [9.92, 5.76, 12.09], [11.07, 2.47, 12.34], [8.47, 7.71, 13.2], [7.44, 5.24, 13.2], [9.58, 0.52, 13.75], [10.86, 7.74, 14.27], [11.82, 4.62, 14.18], [9.13, 3.48, 14.19], [9.85, 5.62, 15.62], [11.1, 2.42, 15.54], [6.95, 4.48, 15.7], [8.92, 8.6, 15.76], [7.98, 1.52, 15.73], [11.94, 4.54, 17.23], [9.96, 0.55, 17.24], [10.96, 7.54, 17.29], [7.95, 6.53, 17.26], [9.0, 3.53, 17.24], [9.97, 5.53, 18.81], [10.99, 2.53, 18.8], [8.96, 8.54, 18.84], [7.97, 1.53, 18.82], [6.98, 4.52, 18.82], [5.98, 2.52, 20.37], [11.98, 4.53, 20.37], [9.99, 0.52, 20.37], [7.98, 6.53, 20.4], [8.99, 3.52, 20.4], [11.0, 2.52, 21.95], [9.96, 5.52, 21.96], [7.99, 1.53, 21.96], [8.99, 8.52, 21.96], [7.02, 4.53, 21.96], [5.99, 2.52, 23.46], [9.97, 0.46, 23.47], [12.04, 4.57, 23.46], [7.89, 6.64, 23.63], [9.1, 3.4, 23.62], [5.99, -2.65, 12.26]], "top_of_the_easiest_route_A": [[3.92, 2.61, 0.4], [5.11, -0.62, 0.41], [2.42, -0.07, 0.87], [6.6, 2.07, 0.87], [4.51, -4.01, 0.87], [4.86, 0.54, 24.97], [2.14, -0.53, 24.98], [2.71, -3.55, 25.26], [4.3, 3.55, 25.27], [6.58, -1.28, 25.9], [5.44, -3.73, 25.91], [8.94, 7.62, 0.4], [10.12, 4.39, 0.41], [7.43, 4.94, 0.87], [11.61, 7.08, 0.87], [9.52, 1.0, 0.87], [9.87, 5.56, 24.97], [7.15, 4.48, 24.98], [7.72, 1.46, 25.26], [9.31, 8.56, 25.27], [11.58, 3.73, 25.9], [10.45, 1.28, 25.91], [7.52, -0.08, 2.26], [6.55, -2.98, 2.27], [3.56, -2.02, 2.34], [5.5, 3.97, 2.35], [4.53, 0.97, 2.42], [5.55, -1.05, 3.86], [3.54, 2.95, 3.88], [4.55, -4.06, 3.92], [6.57, 1.95, 3.92], [2.53, -0.05, 3.92], [7.57, -0.07, 5.44], [3.58, -2.08, 5.48], [6.57, -3.07, 5.46], [5.56, 3.94, 5.49], [4.56, 0.93, 5.49], [5.59, -1.1, 7.03], [4.59, -4.11, 7.09], [6.57, 1.93, 7.04], [3.57, 2.9, 7.06], [2.59, -0.11, 7.04], [7.62, -0.06, 8.56], [3.61, -2.13, 8.65], [0.64, -1.08, 8.56], [6.62, -3.11, 8.62], [4.57, 0.84, 8.64], [5.63, -1.15, 10.2], [4.72, -3.94, 10.48], [6.54, 1.83, 10.13], [3.42, 2.6, 10.24], [2.65, -0.25, 10.26], [2.77, -2.9, 12.53], [7.64, 0.01, 11.71], [4.74, 0.57, 12.08], [5.58, -2.25, 12.64], [3.49, 2.64, 13.37], [2.13, 0.39, 12.94], [4.75, -4.47, 13.97], [6.11, 2.58, 14.02], [6.83, -0.37, 14.16], [3.83, -1.25, 14.22], [4.85, 0.72, 15.61], [5.83, -2.38, 15.72], [1.82, -0.31, 15.68], [3.93, 3.68, 15.73], [2.86, -3.33, 15.69], [6.89, -0.37, 17.26], [4.9, -4.38, 17.24], [5.94, 2.62, 17.24], [2.91, 1.64, 17.23], [3.89, -1.36, 17.27], [4.91, 0.61, 18.81], [5.91, -2.4, 18.84], [3.92, 3.61, 18.83], [2.91, -3.4, 18.83], [1.91, -0.39, 18.82], [0.93, -2.42, 20.39], [6.94, -0.41, 20.39], [4.94, -4.43, 20.38], [2.93, 1.59, 20.4], [3.94, -1.42, 20.41], [5.96, -2.45, 21.97], [4.92, 0.56, 21.96], [2.95, -3.44, 21.96], [3.96, 3.55, 21.97], [1.97, -0.43, 21.97], [0.97, -2.46, 23.46], [4.93, -4.52, 23.47], [7.0, -0.41, 23.46], [2.87, 1.66, 23.63], [4.08, -1.58, 23.62], [12.54, 4.92, 2.26], [11.56, 2.03, 2.27], [8.57, 2.99, 2.34], [10.52, 8.99, 2.34], [9.54, 5.98, 2.41], [10.57, 3.96, 3.86], [8.55, 7.97, 3.85], [9.56, 0.96, 3.9], [11.59, 6.95, 3.91], [7.53, 4.96, 3.92], [12.59, 4.93, 5.47], [8.57, 2.94, 5.46], [11.58, 1.94, 5.45], [10.58, 8.95, 5.45], [9.58, 5.94, 5.48], [10.6, 3.92, 7.01], [9.59, 0.92, 7.02], [11.62, 6.91, 7.02], [8.6, 7.94, 6.97], [7.58, 4.92, 7.03], [12.65, 4.87, 8.64], [8.59, 2.9, 8.59], [5.56, 3.9, 8.65], [11.58, 1.86, 8.59], [9.64, 5.88, 8.57], [10.57, 3.89, 10.11], [9.69, 0.93, 10.24], [11.62, 6.83, 10.12], [8.74, 7.97, 9.9], [7.63, 4.91, 10.13], [5.31, 3.62, 11.57], [8.45, 2.81, 11.68], [12.74, 4.72, 11.6], [9.98, 5.65, 12.22], [10.96, 2.74, 12.5], [7.89, 6.7, 14.36], [7.06, 4.9, 12.78], [9.49, 0.56, 13.65], [10.8, 7.78, 14.13], [11.85, 4.79, 14.14], [9.0, 3.67, 14.2], [9.92, 5.66, 15.72], [11.01, 2.57, 15.54], [6.9, 4.63, 15.72], [8.88, 8.68, 15.72], [7.94, 1.63, 15.69], [11.92, 4.63, 17.25], [9.91, 0.64, 17.22], [10.92, 7.66, 17.27], [7.91, 6.63, 17.31], [8.94, 3.62, 17.26], [9.93, 5.61, 18.83], [10.94, 2.61, 18.8], [8.92, 8.62, 18.84], [7.93, 1.61, 18.83], [6.93, 4.61, 18.83], [5.95, 2.59, 20.38], [11.95, 4.6, 20.38], [9.95, 0.58, 20.38], [7.94, 6.6, 20.42], [8.96, 3.59, 20.41], [10.97, 2.56, 21.96], [9.93, 5.57, 21.96], [7.96, 1.58, 21.96], [8.96, 8.56, 21.97], [6.99, 4.58, 21.97], [5.98, 2.54, 23.46], [9.95, 0.49, 23.47], [12.02, 4.6, 23.47], [7.88, 6.67, 23.64], [9.09, 3.42, 23.62], [0.49, -1.27, 11.67], [-2.19, -2.69, 11.93]]}, "run_times": ["search for forms and paths on the learned potential PET-MAD, 33 runs (127 to 165 atoms): 1 to 2,619 s each on 8 vCPUs (AMD EPYC, AMD EPYC 9755, Intel Xeon).", "search for forms and paths on the learned potential PET-MAD, 2 runs (163 to 165 atoms): 7,020 to 10,451 s each on 16 vCPUs (AMD EPYC 9755).", "force constants on the learned potential PET-MAD, from which DFT's optimiser starts, 33 runs (163 to 165 atoms): 52 to 510 s each on 8 vCPUs (AMD EPYC 9755).", "r²SCAN relaxations of forms, paths and saddles in the DFT code, 43 runs (163 to 165 atoms): 11 to 239 s each on one H100.", "r²SCAN single point, with a search for lower electronic states, in the DFT code, 17 runs (128 to 165 atoms): 36 to 53 s each on one H100.", "PBEsol stresses of the perfect crystal, for its lattice, in the DFT code (1 atoms): 4 s on 16 vCPUs (AMD EPYC).", "PBEsol single point, with a search for lower electronic states, in the DFT code, 8 runs (163 to 165 atoms): 25 to 29 s each on one H100.", "RPBE stresses of the perfect crystal, for its lattice, in the DFT code (1 atoms): 5 s on 16 vCPUs (AMD EPYC).", "RPBE single point, with a search for lower electronic states, in the DFT code, 8 runs (163 to 165 atoms): 26 to 34 s each on one H100.", "PBEsol single point, with a search for lower electronic states, in the DFT code, 2 runs (128 to 164 atoms): 88 to 475 s each on 16 vCPUs (AMD EPYC).", "RPBE single point, with a search for lower electronic states, in the DFT code, 2 runs (128 to 164 atoms): 81 to 535 s each on 16 vCPUs (AMD EPYC, Intel Xeon).", "r²SCAN relaxations of forms, paths and saddles in the DFT code, 5 runs (127 to 128 atoms): 152 to 631 s each on 8 vCPUs (AMD EPYC).", "PBEsol single point, with a search for lower electronic states, in the DFT code, 4 runs (127 to 128 atoms): 13 to 20 s each on one H200.", "RPBE single point, with a search for lower electronic states, in the DFT code, 4 runs (127 to 128 atoms): 18 to 21 s each on one H200.", "r²SCAN single point, with a search for lower electronic states, in the DFT code, 7 runs (127 to 128 atoms): 248 to 293 s each on 16 vCPUs (AMD EPYC)."]}